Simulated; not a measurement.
{"formula": "TlNdSiS4", "space_group": "P2_1/m", "property": "electric field gradients and quadrupole couplings", "method": {"name": "r²SCAN+rVV10", "program": "our DFT code", "known_error": "In our tests on 74 crystals, 83 quadrupole couplings of various elements lay typically 10% from the measured ones, and within 25% four times in five, though small ones can be far off."}, "notes": ["The gradients are for atoms at rest. Vzz is the tensor's principal value of largest size. A coupling is the size of eQVzz/h, for the isotope's tabulated quadrupole moment Q (Stone, IAEA, INDC(NDS)-0833, 2021). A site's number counts its element's sites in the structure's order.", "Spin–orbit coupling is left out, which can move the gradients at and beside Tl. In our tests it moved some heavy elements' by next to nothing, and Bi's in Bi₂Se₃ by over half.", "We haven't compared a gradient at Tl with measurement, so the known error doesn't cover it.", "Any hyperfine field from the 4f moments of Nd is left out.", "The remaining notes are on the crystal's structure and ground state.", "Nd is calculated as trivalent, with its 4f electrons held in the core, so their moment and levels are left out. Its PAW file is pslibrary's, regenerated with an added f projector that was set by agreement with VASP.", "The gap in r²SCAN+rVV10 is usually too narrow, but the 4f levels that are left out, above all Pr's and Tb's, can really lie inside a wide gap, and make the real one narrower still.", "The ground state's values with spin–orbit coupling are our DFT code's without it, plus the changes that VASP finds in r²SCAN, since our DFT code can't add it with our PAW files that hold 4f electrons in the core."], "caution": "Some of these results are doubtful; see the notes after them.", "values": {"sites": {"Tl": {"Vzz_1e21_V_per_m2": 6.2, "asymmetry": 0.46}, "Nd": {"Vzz_1e21_V_per_m2": null}, "Si": {"Vzz_1e21_V_per_m2": -1.17, "asymmetry": 0.24}, "S1": {"Vzz_1e21_V_per_m2": 8.67, "asymmetry": 0.11, "Vzz_axis": "towards a neighbouring Si", "isotope": "33S", "quadrupole_coupling_size_MHz": 14.6, "highest_NQR_line_MHz": 7.29}, "S2": {"Vzz_1e21_V_per_m2": 9.8, "asymmetry": 0.04, "Vzz_axis": "towards a neighbouring Si", "isotope": "33S", "quadrupole_coupling_size_MHz": 16.5, "highest_NQR_line_MHz": 8.23}, "S3": {"Vzz_1e21_V_per_m2": 7.21, "asymmetry": 0.09, "Vzz_axis": "towards a neighbouring Si", "isotope": "33S", "quadrupole_coupling_size_MHz": 12.1, "highest_NQR_line_MHz": 6.06}}}, "structure": {"cell": {"a": 6.485, "b": 6.525, "c": 8.616, "beta": 107.95}, "sites": [["Tl", "2e", 0.2318, 0.25, 0.4323], ["Nd", "2e", 0.2664, 0.25, 0.9467], ["Si", "2e", 0.7114, 0.25, 0.8135], ["S", "2e", 0.8985, 0.25, 0.0651], ["S", "2e", 0.9041, 0.25, 0.6578], ["S", "4f", 0.5034, 0.0036, 0.2253]], "relaxed_in": "r²SCAN+rVV10", "starting_structure": "a calculated one from the Alexandria database"}, "ground_state": {"method": "r²SCAN+rVV10", "program": "our DFT code", "energy_above_hull_meV_per_atom": 0, "magnetic_order_without_4f_moments": "none"}, "notes_on_the_results": {"notes": ["In 10²¹ V/m², Vzz comes out as +10.3 (asymmetry 0.83) at Nd. That isn't given as a value, since the 4f electrons are frozen as a round shell, which leaves out their own gradient.", "By Löwdin's projections, S1's p orbital along the axis of Vzz holds 1.38 electrons, and the two across it 1.67 each on average; S2's p orbital along the axis of Vzz holds 1.36 electrons, and the two across it 1.66 each on average; S3's p orbital along the axis of Vzz holds 1.40 electrons, and the two across it 1.63 each on average. These counts move charge from anions to cations, so they compare only between sites with like neighbours, and to about 0.03 electron. In our tests such counts followed large changes of a gradient, but not always those of about 10%.", "Where the asymmetry is near 1, Vzz's sign and axis say little."]}, "run_times": {"this_property": ["Our DFT code, r²SCAN+rVV10 single point with electric field gradients (14 atoms, 120 k-points): 12 s on 16 vCPUs (Intel Xeon).", "Our DFT code, r²SCAN+rVV10 single point (14 atoms, 120 k-points): 19 s on 16 vCPUs (Intel Xeon).", "Together these used 8.3 vCPU-minutes."]}}